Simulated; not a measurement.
{"formula": "V4O9", "space_group": "Pnma", "property": "optical response and colour of a metal", "method": {"name": "r²SCAN+U (U = 1 eV on V)", "program": "dft", "known_error": "In our tests on 21 metals, its reflectance near 633 nm missed the measured one by 4 percentage points in the median, but by 19 to 28 in copper, TiN and AuAl₂, and in an earlier test by 38 in VN."}, "notes": ["The spectrum is that of independent particles, without local fields or spin–orbit coupling. The free electrons' damping isn't calculated, but taken as 0.1 eV. The transitions between bands are smeared by 0.1 eV, and their lifetimes, which would smooth peaks and dips, are left out.", "A reflectance is a flat surface's at normal incidence, and the colour is that of its mirror reflection in daylight. They and ε are means over polarisations. The film is free-standing and has that mean ε, and the sunlight is AM1.5G. The sphere is far smaller than the wavelength, and a value for a range is a mean over photon energy. The dip is the lowest clear local minimum from 390 to 750 nm, and its place is only rough.", "The lowest plasmon is taken as the first energy at which ε₁ rises through zero with an ε₂ under 2, or under 5 if that zero is sharp. The strongest peak of energy loss can lie far higher.", "The remaining notes are on the crystal's structure and ground state.", "r²SCAN+U can choose the wrong magnetic order, or give one to a crystal that really has none.", "A U can give moments to a compound with one d electron that really has none, as it does the metal SrVO₃, and VO₂, whose ions really pair."], "caution": "Some of these results are doubtful; see the notes after them.", "values": {"unscreened_plasma_energy_of_free_electrons_eV": 1.31, "least_unscreened_plasma_energy_over_polarisations_eV": 0.05, "polarisation_of_plasmon_and_onset": "along b", "lowest_plasmon_eV": 0.91, "interband_onset_eV": null, "width_of_clear_window_above_plasmon_eV": 0.36, "reflectance_percent": {"450 nm": 18, "550 nm": 19, "633 nm": 16, "650 nm": 16}, "permittivity_at_633_nm": {"ε1": 4.9, "ε2": 1.8}, "dip_in_reflectance": {"wavelength_nm": 630, "reflectance_percent": 16}, "interband_ε2": {"0.5 eV": 1.3, "0.75 eV": 0.68, "1 eV": 2.4, "1.25 eV": 3.5, "1.5 eV": 2.2, "2 eV": 1.6, "3 eV": 1.2, "5 eV": 6.3}, "colour_CIELAB": {"L*": 50, "a*": -3, "b*": 0, "C*": 3}, "sunlight_absorbed_by_an_opaque_piece_percent": 79, "daylight_through_a_10_nm_film_percent": 79, "width_of_hyperbolic_range_eV": 0.52, "absorption_of_a_small_sphere_in_water_um2_per_um3": {"400 to 700 nm": 4.8, "700 to 1350 nm": 4.3}, "mean_interband_ε2_from_800_to_2500_nm": 2.2}, "structure": {"cell": {"a": 17.733, "b": 3.624, "c": 9.398}, "sites": [["V", "4c", 0.0067, 0.25, 0.2292], ["V", "4c", 0.1838, 0.25, 0.0447], ["V", "4c", 0.3334, 0.25, 0.2951], ["V", "4c", 0.4194, 0.25, 0.96], ["O", "4c", 0.0511, 0.25, 0.4501], ["O", "4c", 0.1073, 0.25, 0.1423], ["O", "4c", 0.1558, 0.25, 0.8425], ["O", "4c", 0.2609, 0.25, 0.1851], ["O", "4c", 0.2978, 0.25, 0.4875], ["O", "4c", 0.3338, 0.25, 0.9145], ["O", "4c", 0.4116, 0.25, 0.1564], ["O", "4c", 0.454, 0.25, 0.4089], ["O", "4c", 0.4761, 0.25, 0.7761]], "relaxed_in": "r²SCAN+U (U = 1 eV on V)", "starting_structure": "a measured one from the Crystallography Open Database"}, "ground_state": {"method": "r²SCAN+U", "program": "dft", "energy_above_hull_meV_per_atom": 9, "magnetic_order": "ferromagnetic", "kind_of_order_is_decided_in_this_method": false}, "notes_on_the_results": {"notes": ["The free electrons' plasma energy is 1.31 eV (0.1 along a, 2.3 along b and 0.1 along c). The plasmon is given for light polarised along b, where the crystal conducts best. With the transitions between bands, the lowest plasmon lies at 0.91 eV, where that polarisation's ε₁ rises through zero and ε₂, with the free electrons' part, is 1.4. By axis, the lowest plasmons are: none under 8 eV along a, 0.91 eV along b and none under 8 eV along c.", "Up to 8 eV, the mean ε₂ of the transitions between bands has 5 peaks, of which the lowest in energy and the most prominent are 2.1 at 0.6 eV, 3.7 at 1.2 eV, 6.7 at 4.4 eV and 6.5 at 7.2 eV. For light polarised along b, the ε₂ of the transitions between bands is already over 1 at 0.3 eV, the lowest energy that is looked at, so no onset is given. But it falls under 1 higher up. Counting only energies below 5 eV, it stays there longest from 0.75 eV, and that stretch ends at 1.28 eV. It stays under 1 from the plasmon up to 1.28 eV, which is a clear window of 0.36 eV.", "At 633 nm, depending on the polarisation, it reflects 18% along a, 15% along b and 15% along c, a contrast of 4 points by the unrounded values.", "Between 0.5 and 5 eV, a small sphere of it in water absorbs with its most prominent peak at 0.76 eV, where its cross-section for each volume is 13 μm² per μm³ and ε is −3.2 + 2.1i for the polarisation that absorbs most. By 5 eV that cross-section has risen further, to 34. The sphere's plasmon needs ε₁ near −3.5 and a small ε₂.", "From 0.3 eV, the lowest energy that is looked at, to 0.82 eV the crystal is hyperbolic: ε₁ is negative for one polarisation and positive for another, and in both larger in size than ε₂. The loss matters least at 0.41 eV, where ε is 7.4 + 0.37i along a, −23 + 7.8i along b and 10 + 0.29i along c. Its upper end is set by the negative ε₁, where ε is −1.6 + 1.6i along b.", "These are the figures of the magnetic order that is given, and can change much with that order. The plasma energy and colour can be far off if the moments are false. Its free electrons move almost only along one direction. Such a metal often opens a gap by a Peierls distortion, which needs a larger cell or less symmetry than the relaxation allows.", "The remaining notes are on the crystal's structure and ground state.", "Started from a learned potential's guess instead, DFT relaxes the crystal into another form, with space group Pnma and 11.74 Å³ per atom, which is 3 meV per atom lower.", "The magnetic order is undecided, since the lowest states are too close to rank with confidence.", "The crystal comes out as a metal with its U, which suits insulators: a U favours moments, and an order of charges or orbitals that would open a gap can be missed."]}, "run_times": {"this_property": ["r²SCAN+U single point with independent-particle optics (52 atoms, 144 k-points, 274 empty bands, spin-polarised): 8.2 h on 32 vCPUs (AMD EPYC)."]}}